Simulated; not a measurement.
{"formula": "Hf4ZnC2S", "space_group": "P-6m2", "property": "plasma frequency and Fermi velocity", "method": {"name": "r²SCAN", "program": "The DFT code and BoltzTraP2 26.3.1", "known_error": "In our tests on 28 metals, its plasma frequencies missed the measured ones by 13% in the median and were mostly too high, most of all in the magnets Fe and FeSn, at 1.7 and 2.6 times the measured."}, "notes": ["BoltzTraP2 interpolated the bands from 320 irreducible k-points. The sums over the Fermi surface are at 300 K, without spin–orbit coupling. The plasma frequency is Drude's, unscreened. All electrons are taken to have one mean free path λ, which isn't calculated. Correlations that make electrons heavier are left out."], "values": {"plasma_frequency_eV": 3.63, "rms_fermi_velocity_1e5_m_per_s": 4.63, "resistivity_times_mean_free_path_1e-16_ohm_m2": 18.5, "lowest_plasma_frequency_eV": 1.7, "highest_plasma_frequency_eV": 4.28, "resistivity_times_mean_free_path_along_best_axis_1e-16_ohm_m2": 13.8, "resistivity_times_mean_free_path_along_worst_axis_1e-16_ohm_m2": 57.2}, "structure": {"cell": {"a": 3.322, "c": 13.066}, "sites": [["Hf", "2g", 0, 0, 0.3608], ["Hf", "2h", "1/3", "2/3", 0.1728], ["Zn", "1a", 0, 0, 0], ["C", "2i", "2/3", "1/3", 0.2672], ["S", "1d", "1/3", "2/3", 0.5]], "relaxed_in": "r²SCAN", "starting_structure": "a calculated one from the Open Quantum Materials Database"}, "ground_state": {"method": "r²SCAN", "program": "dft", "energy_above_hull_meV_per_atom": 51, "magnetic_order": "none"}, "notes_on_the_results": {"notes": ["The plasma frequency is 4.28 eV in the ab plane and 1.70 along c, with a root mean square of 3.63. On their own k-mesh, these sums have 0.37 states per eV and atom at the Fermi level.", "The resistivity times λ is 13.8 × 10⁻¹⁶ Ω m² in the ab plane and 57.2 along c, with a harmonic mean of 18.5."]}, "run_times": {"this_property": ["r²SCAN single point with band energies, 2 runs (8 atoms, 432 k-points): 23 s (bands at 72 k-points) and 31 s (bands at 132 k-points) on 4 vCPUs (AMD EPYC).", "r²SCAN single point with band energies, 3 runs (8 atoms, 432 k-points, bands at 320 k-points): 17 to 19 s each on 16 vCPUs (AMD EPYC), summing to 54 s.", "BoltzTraP2, band interpolation and Boltzmann transport, 3 runs (8 atoms, 3 bands): from 4 s (72 irreducible k-points) to 4 s (320 irreducible k-points) on 4 vCPUs (AMD EPYC), summing to 12 s.", "Together these used 19 vCPU-minutes."]}}